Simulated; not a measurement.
{"formula": "Ca2(Se2O5)(SeO3)", "space_group": "P-1", "property": "effective masses", "method": {"name": "r²SCAN without spin–orbit coupling or phonons, as the bare bands' conductivity masses, averaged over each edge's carriers at 300 K", "program": "The DFT code and BoltzTraP2 26.3.1", "known_error": "We have no test on bands as narrow as its holes', whose masses depend strongly on the functional, and whose real carriers often hop as small polarons, while in our tests the electrons' masses of 12 semiconductors were 8% off HSE06's."}, "notes": ["A carrier's mass is the harmonic mean over directions.", "The distance to the next band is the least at one k-point, among the states within 0.1 eV of the edge.", "Coordinates of k are in the reciprocal axes of the conventional cell.", "The remaining notes are on the crystal's structure and ground state.", "The gap in r²SCAN is typically 20 to 30% too narrow, by our tests."], "caution": "Some of these results are doubtful; see the notes after them.", "structure": {"cell": {"a": 5.521, "b": 8.255, "c": 8.725, "alpha": 92.8, "beta": 95.91, "gamma": 97.33}, "sites": [["Ca", "2i", 0.2079, 0.3392, 0.0381], ["Ca", "2i", 0.258, 0.5442, 0.6525], ["Se", "2i", 0.225, 0.1774, 0.4207], ["Se", "2i", 0.2734, 0.9435, 0.8177], ["Se", "2i", 0.3242, 0.6899, 0.2396], ["O", "2i", 0.0054, 0.0222, 0.3112], ["O", "2i", 0.0484, 0.3147, 0.4782], ["O", "2i", 0.0484, 0.5733, 0.1788], ["O", "2i", 0.1819, 0.7547, 0.8702], ["O", "2i", 0.2486, 0.0731, 0.9628], ["O", "2i", 0.3674, 0.2668, 0.2798], ["O", "2i", 0.4114, 0.6267, 0.4159], ["O", "2i", 0.4903, 0.4178, 0.86]], "relaxed_in": "r²SCAN", "starting_structure": "a calculated one from the Materials Project"}, "values": {"electron_mass_mₑ": 2.3, "electron_masses_by_direction_mₑ": {"at 36° from the normal to the ab plane": 0.95, "at 37° from a": 5.8, "at 7° from b": 18}, "electron_density_of_states_mass_mₑ": 4.6, "effective_density_of_conduction_states_at_300_K_per_cm3": 2.5e+20, "conduction_bottom_at": "near k = (−0.08, 0.29, 0.11)", "distance_to_the_next_conduction_band_eV": 0.5, "hole_mass_mₑ": 7.0, "hole_masses_by_direction_mₑ": {"at 28° from c": 4.1, "at 24° from the normal to the ac plane": 6.7, "at 18° from the normal to the bc plane": 32}, "hole_density_of_states_mass_mₑ": 9.5, "effective_density_of_valence_states_at_300_K_per_cm3": 7.4e+20, "valence_top_at": "near k = (0.31, 0.12, 0.41)", "distance_to_the_next_valence_band_eV": 0.01}, "ground_state": {"method": "r²SCAN", "program": "dft", "energy_above_hull_meV_per_atom": 0, "magnetic_order": "none"}, "notes_on_the_results": {"notes": ["HSE06 puts the valence top at zone-boundary point k = (0.5, 0, −0.5), so the holes' masses may differ from these."]}, "run_times": {"this_property": ["r²SCAN single point with band energies, 5 runs (26 atoms, 24 k-points): from 17 s (bands at 74 k-points) to 36 s (bands at 320 k-points) on 16 vCPUs, summing to 2.5 min.", "r²SCAN single point with band energies (26 atoms, 24 k-points, bands at 2 k-points): 10 s on 4 vCPUs (AMD EPYC).", "BoltzTraP2, band interpolation and Boltzmann transport (26 atoms, 6 bands, 600 irreducible k-points): 7 s on 4 vCPUs (AMD EPYC).", "Together these used 42 vCPU-minutes."]}}